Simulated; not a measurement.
{"formula": "Ti5Al", "space_group": "Cmmm", "property": "Bader charges", "method": {"name": "r²SCAN, with Bader's analysis of an all-electron density by linearised augmented plane waves (LAPW), on the structure that was relaxed by PAW", "program": "The DFT code, after a first analysis in the DFT code", "known_error": "LAPW is used since a first analysis by PAW showed a very flat density between the atoms. There a small change of the density can create, remove or multiply the electrons outside the atoms, and the DFT code warns that even a small error or strain can change an atom's charge by over 1 e. We give no figure for LAPW's own error, and these values are for one functional, one volume and one k-mesh, and for its default basis. A larger basis can still change or remove a faint maximum."}, "notes": ["Sites are numbered by element in the order of the structure's list, and are given only where an element's atoms differ by 0.05 e or more.", "A Bader charge is not an oxidation state: in a salt it's usually smaller, and in an alloy it also counts how the atoms share the space.", "Our own script averages the atoms' charges, and gives any maximum of the density on a bond between two like atoms of a non-metal or metalloid to those atoms.", "Electrons between the atoms, as in an electride, count as an atom's unless the density has a maximum there."], "caution": "The crystal's structure or ground state is in some doubt; see the notes after the results.", "values": {"mean_charges_e": {"Ti": 0.35, "Al": -1.44}, "charges_of_unlike_sites_e": {"Ti1": 0.26, "Ti2": 0.4, "Ti3": 0.35}, "mean_basin_volumes_Å3": {"Ti": 15.4, "Al": 23.4}, "electrons_outside_the_atoms_per_formula_unit": 0.31}, "structure": {"cell": {"a": 4.081, "b": 12.287, "c": 4.063}, "sites": [["Ti", "2a", 0, 0, 0], ["Ti", "4i", 0, 0.332, 0], ["Ti", "4j", 0, 0.1669, 0.5], ["Al", "2c", 0.5, 0, 0.5]], "relaxed_in": "r²SCAN", "starting_structure": "a calculated one from the Alexandria database"}, "ground_state": {"method": "r²SCAN", "program": "dft", "energy_above_hull_meV_per_atom": 38, "magnetic_order": "antiferromagnetic"}, "notes_on_the_results": {"notes": ["The density has maxima away from the nuclei, whose 0.31 electrons per formula unit belong to no atom.", "Those maxima are faint: on the way to a nearby nucleus the density falls by at most 0.2%. The charges of a formula unit's atoms add up to the electrons outside the atoms, and so depend on them too.", "No other run in this record confirms LAPW's figures.", "The LAPW run was spin-polarised, and its cell of 12 atoms ended with an absolute magnetisation of 4.20 μB, for the first analysis's 3.97.", "The remaining notes are on the crystal's structure and ground state.", "Only some starts reach its moments, and DFT often gives such a metal moments that the real one lacks, so this one's may not be real."]}, "run_times": {"this_property": ["r²SCAN single point with Bader charges (12 atoms, 432 k-points, spin-polarised): 28 s on 16 vCPUs (AMD EPYC).", "r²SCAN all-electron LAPW single point with Bader charges (12 atoms, 432 k-points, spin-polarised): 31 min on 4 vCPUs (Intel Xeon).", "Together these used 2.2 vCPU-hours."]}}